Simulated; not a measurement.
{"formula": "LuZn12", "space_group": "I4/mmm", "property": "electric field gradients and quadrupole couplings", "method": {"name": "r²SCAN", "program": "dft", "known_error": "In our tests on 74 crystals, 83 quadrupole couplings of various elements lay typically 10% from the measured ones, and within 25% four times in five, though small ones can be far off."}, "notes": ["The gradients are for atoms at rest. Vzz is the tensor's principal value of largest size. A coupling is the size of eQVzz/h, for the isotope's tabulated quadrupole moment Q (Stone, IAEA, INDC(NDS)-0833, 2021). A site's number counts its element's sites in the structure's order.", "Spin–orbit coupling is left out, which can move the gradients at and beside Lu. In our tests it moved some heavy elements' by next to nothing, and Bi's in Bi₂Se₃ by over half."], "caution": "Some of these results are doubtful; see the notes after them.", "values": {"sites": {"Lu": {"Vzz_1e21_V_per_m2": 1.3, "asymmetry": 0.0, "isotope": "175Lu", "quadrupole_coupling_size_MHz": 110, "highest_NQR_line_MHz": 23.5}, "Zn1": {"Vzz_1e21_V_per_m2": -1.41, "asymmetry": 0.98, "isotope": "67Zn", "quadrupole_coupling_size_MHz": 4.15, "highest_NQR_line_MHz": 1.1}, "Zn2": {"Vzz_1e21_V_per_m2": -3.64, "asymmetry": 0.85, "Vzz_axis": "at right angles to c (towards a neighbouring Zn)", "isotope": "67Zn", "quadrupole_coupling_size_MHz": 10.7, "highest_NQR_line_MHz": 2.91}, "Zn3": {"Vzz_1e21_V_per_m2": 1.91, "asymmetry": 0.08, "Vzz_axis": "at right angles to c", "isotope": "67Zn", "quadrupole_coupling_size_MHz": 5.65, "highest_NQR_line_MHz": 1.69}}}, "structure": {"cell": {"a": 8.699, "c": 5.114}, "sites": [["Lu", "2a", 0, 0, 0], ["Zn", "8f", 0.25, 0.25, 0.25], ["Zn", "8i", 0.3535, 0, 0], ["Zn", "8j", 0.284, 0.5, 0]], "relaxed_in": "r²SCAN", "starting_structure": "a calculated one from the Materials Project"}, "ground_state": {"method": "r²SCAN", "program": "dft", "energy_above_hull_meV_per_atom": 2, "magnetic_order": "none"}, "notes_on_the_results": {"notes": ["At Zn1, a coarser mesh of k-points changes the gradient by 7%.", "At Zn3, a coarser mesh of k-points changes the gradient by 8%.", "At Lu, a coarser mesh of k-points may change the gradient by up to a quarter, or by 0.04 × 10²¹ V/m² where it is small.", "Where the asymmetry is near 1, Vzz's sign and axis say little."]}, "run_times": {"this_property": ["r²SCAN single point with electric field gradients (13 atoms, 1,215 k-points): 15 s on 16 vCPUs (AMD EPYC).", "r²SCAN single point with electric field gradients (13 atoms, 500 k-points): 30 s on 4 vCPUs (AMD EPYC).", "Together these used 6.0 vCPU-minutes."]}}